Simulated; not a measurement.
{"formula": "CuBSe2", "space_group": "Pna2_1", "property": "point defect", "of": {"defect": "interstitial Cu"}, "method": {"name": "DD-RSH-CAM supercell at one k-point, with the atoms held where r²SCAN left them after a search in PBEsol, and corrected for its size", "program": "VASP 6.6.1, with our DFT code for the band gap and the permittivities, and pydefect 0.10.1 for the correction"}, "notes": ["Charges from +3 to −3 were calculated, in a supercell of 64 atoms whose images lie 11.3 Å apart. There, at one mean-value k-point, away from Γ, VASP relaxed 14 defect structures with PBEsol, and then, with r²SCAN, the best at each charge that the defect held. A relaxation stops, often at its first step in the second functional, once it is predicted to gain under 4 meV more in the first or 8 meV in the second, and that gain is counted. One that runs out of steps may have up to 50 meV left. The size correction (after Kumagai and Oba) uses a static permittivity of 9.3 to 9.8 by axis.", "VASP then ran DD-RSH-CAM on five of the defect's structures and on the perfect cell, with the atoms held. Those are the states that were stable in r²SCAN or might become so, with any other spin that lay lowest in PBEsol but that neither of the two could hold, and the hybrid hasn't tested any other charge. The valence-band top is the perfect cell's highest level, moved by r²SCAN's step from its k-point to the true top, and the gap of 2.9 eV is DD-RSH-CAM's by our DFT code. DD-RSH-CAM's share of exact exchange falls from 100% at short range to 12% at long range, which is the inverse of the crystal's electronic permittivity, and is half way between at 0.4 Å. In our tests DD-RSH-CAM gives Cu₂O its measured gap, but makes those of CuCl, CuBr and CuI 0.5 to 0.8 eV too wide.", "Each charge's spin was chosen at a k-point that splits degenerate levels, and in PBEsol unless another came close there, so a higher one may be the true one. Only its likeliest places were calculated, so a lower one may have been missed. Only the nearest neighbours are listed, so longer bonds may be left out.", "The remaining notes are on the crystal's structure and ground state.", "r²SCAN puts Cu's and Ag's filled d levels too high, so such a compound's gap is typically 0.6 to 1.1 eV too narrow, and can close."], "caution": "Some of these results are doubtful; see the notes after them.", "structure": {"cell": {"a": 6.137, "b": 7.381, "c": 5.986}, "sites": [["Cu", "4a", 0.0876, 0.1257, 0], ["B", "4a", 0.0647, 0.6266, 0.0084], ["Se", "4a", 0.0577, 0.6044, 0.6558], ["Se", "4a", 0.1072, 0.144, 0.607]], "relaxed_in": "r²SCAN", "starting_structure": "a calculated one from the Alexandria database"}, "values": {"host_band_gap_eV": 2.87, "stable_charges": null, "transition_levels": [{"charges": "+1/0", "above_valence_band_eV": 2.13, "below_conduction_band_eV": 0.74}, {"charges": "0/-2", "above_valence_band_eV": null, "below_conduction_band_eV": null}]}, "ground_state": {"method": "r²SCAN", "program": "our DFT code", "energy_above_hull_meV_per_atom": 44, "magnetic_order": "none"}, "notes_on_the_results": {"notes": ["At a charge of −1 it was run only without spin, between two states that have spin. So a lower state there may have been missed, and the level that skips it isn't settled.", "As the Fermi level rises through the gap, the defect's charge seems to go from +1 to 0, then −2. (+1/0) lies 2.13 eV above the valence-band top and 0.74 eV below the conduction-band bottom. (0/−2) isn't settled, and came out 2.61 eV above the valence-band top and 0.26 eV below the conduction-band bottom. It takes more than one electron at once, but there the charge −1 lies 0.05 eV higher, so near that a negative U isn't shown.", "Counting from the valence-band top, the study from r²SCAN's energies, in HSE06's gap of 2.6 eV, has (+1/0) at 1.68 eV; (0/−2) at 2.17 eV. That puts (+1/0) 0.93 eV and (0/−2) 0.43 eV below HSE06's conduction-band bottom.", "At a charge of +1, it has 1 B at 2.31 Å, 3 Cu at 2.39 to 2.66 Å and 4 Se at 2.41 to 2.72 Å. At a charge of 0, with one unpaired electron and 48% of the atoms' spin on one B, it has 1 B at 2.13 Å, 2 Se at 2.29 to 2.38 Å and 3 Cu at 2.44 to 2.65 Å. At a charge of −2, with one unpaired electron and 58% of the atoms' spin on one B and one Cu, it has 2 B at 1.96 to 2.06 Å, 1 Se at 2.21 Å and 2 Cu at 2.58 to 2.63 Å, and one B atom has moved 0.9 Å towards it.", "Where Cu has a partly filled d or f shell, its levels are less sure, since its structures and spins come from semilocal functionals, and a hybrid too can misplace such a shell. That near the conduction-band bottom, and at so high a charge, (0/−2) may not lie in the gap at all, given the error of the correction for the cell's size.", "Another form of this crystal is 2 meV per atom lower, so this one may be unstable to a distortion that this supercell can't hold."], "on_the_method": {"known_error": "This sort of defect wasn't checked systematically, but donors' levels deeper than 0.1 eV were 0.4 eV from measured ones on average, and anion vacancies' 0.2 eV."}}, "run_times": {"this_property": ["Our DFT code, r²SCAN DFPT permittivity and Born charges with their ground state (16 atoms, 72 k-points, further k-points of its own for the field's response): 61 s on 16 vCPUs (AMD EPYC).", "Our DFT code, RPA@r²SCAN dielectric matrix at one q-point with its ground state (16 atoms, 2 k-points, 1,131 empty bands, 150 eV screening cutoff): 30 s on 16 vCPUs (AMD EPYC).", "Our DFT code, DD-RSH-CAM single point (16 atoms, 32 k-points): 1.9 min on 16 vCPUs (AMD EPYC).", "Our DFT code, DD-RSH-CAM's screened stand-in single point with band energies (16 atoms, 32 k-points, bands at 4 k-points): 2.7 min on 16 vCPUs (AMD EPYC).", "Our DFT code, r²SCAN single point (16 atoms, 36 k-points): 13 s on 4 vCPUs (AMD EPYC).", "Our DFT code, HSE06 single point with band energies (16 atoms, 32 k-points, bands at 4 k-points): 2.3 min on 16 vCPUs (AMD EPYC).", "Our DFT code, r²SCAN single point with band energies (16 atoms, 64 k-points, bands at 4 k-points): 21 s on 4 vCPUs (AMD EPYC).", "Our DFT code, r²SCAN DFPT Γ-point phonons, permittivity and Born charges with their ground state (16 atoms, 72 k-points, further k-points of its own for the field's response): 2.1 min on 16 vCPUs (AMD EPYC).", "pydefect, finite-size charge corrections, 20 runs: 2 to 3 s each on 4 vCPUs (AMD EPYC), summing to 43 s.", "Its runs, timed or not, include those on the perfect crystal, and the semilocal search for the defect's structures."]}}